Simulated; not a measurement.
{"fragment": "H", "formula": "H", "covered_by": "(Cp)*, 4 in the cell, or 2.2 a nm²", "abbreviations": {"Cp": "cyclopentadienyl, C5H5"}, "face": "Ir(211)", "about": "Part of a network of reactions for the thermal atomic layer deposition of Ir on itself. The slab was cut from the crystal at rev-vdW-DF2's lattice (a = 3.859 Å), and is 8.5 Å thick, with its lowest 50% of atoms held. It has (111) terraces three atoms wide, between (100) steps. In rev-vdW-DF2's tests of this slab with Cl, CO and an adatom, a finer k-mesh than the energies' moved an energy of adsorption by up to 0.008 eV (0.4%), a wider cell (where the site was the same) by 0.009 eV (0.5%), and more held layers by 0.02 eV (1.2%), where the percentages are of those energies' mean size.", "method": "Plane-wave PAW DFT in our DFT code. rev-vdW-DF2 made the structures and vibrations, from starts that learned potentials proposed, and r²SCAN+rVV10, optB88-vdW and RPBE are single points on those structures. optB88-vdW is close kin to rev-vdW-DF2, so their agreement shows little. RPBE has no dispersion, so it binds large fragments too weakly, to the slab and to each other. A star marks what is adsorbed. Energies are electronic, with no zero-point energy unless they say so. PET-MAD ran with D3 dispersion. The slab is Ir120, with its lowest 60 atoms held, in a cell of 1.82 nm² by 25 Å, with a dipole correction. Its k-mesh is 2×2 shifted for structures and 2×2 shifted for energies, which are extrapolated from a Gaussian smearing of 0.2 eV. Each energy had a search for lower electronic states. rev-vdW-DF2's also tested for a magnet, and the other methods have spin only where it found one. In a bond or a structure the slab's atoms are marked (s) and the layer's (l), and z is from the slab's highest atom under the layer alone. Atoms count as bonded within 1.22 times the sum of their covalent radii plus 0.1 Å, and hollows of different stacking aren't told apart. Wavenumbers are with the slab held still, so by the reduced mass the stretch of a bond to one of its atoms is too low, by up to about half where that atom is much the lighter. The layer is held still too, so the stretch of a heavy atom's bond to one of its light atoms can be several times too low. The layer's copies are spectators, and whatever the equation names is added to them. Every structure has that same count, which stay whole on the slab but are arranged anew, and its energy is taken against the layer alone, as its own search arranged it, which needn't be the lowest way. What is added can squeeze the spectators into the rest of a small cell, which can cost more than on a wide face at this coverage. Only a metal atom that is added, bare or in a complex, may bond to spectators, and not if one of its ligands is their like. Any other bond to one counts as another species, and so as another step. Whether such a layer would form, or last at a process's temperature, isn't tested here.", "the_layer_alone_in_rev-vdW-DF2": {"copies_by_their_bonds": {"C to 1 Ir (×5)": 4}}, "known_errors": ["Against 9 binding energies of H, O and small molecules on Ru, Rh and Ir, derived from measurements, the mean absolute error was 0.33 eV (29% of the mean size) in rev-vdW-DF2, 0.49 (43%) in r²SCAN+rVV10, 0.33 (29%) in optB88-vdW and 0.29 (25%) in RPBE. In rev-vdW-DF2, all of them were too strong. RPBE's error is mostly that of NH₃ and two alkanes, which it binds too weakly or not at all. In rev-vdW-DF2, 7 differences between them of over 0.2 eV (0.61 on average) were 25% off, and 100% had the right sign. So rev-vdW-DF2 missed our pass mark (0.2 eV and 25%, with differences under 50% off and 85% right in sign). Trends between faces are barely tested. No measured case had a halogen, a precursor or a large ligand, or was on Mo or a compound.", "That check is of clean faces. Among spectators only two values were checked, water's binding among O on Ru and CO's barrier to burning among O on Rh (with 0.44 of a layer, against the measured 0.5), and the mean absolute error was 0.18 eV (20% of the mean size) in rev-vdW-DF2, 0.33 (37%) in r²SCAN+rVV10, 0.18 (21%) in optB88-vdW and 0.27 (30%) in RPBE. These are too few for a pass.", "A lower arrangement may exist. A fragment that is no step's reactant has seldom had such a start.", "Of 161 random states and tops on covered faces, a search twice as long from another seed found one lower by over 0.1 eV for 29 (18%), by 1.12 eV at most, and only a higher one for 25. It found one for 1 of the 2 that had none.", "In 14 random cases with no spin in the narrower cells, VASP's r²SCAN+rVV10 gave the saddles' heights over their two ends within 0.008 eV of this program's on average (1.0% of their mean size), and 0.04 eV at worst."], "search": "The learned potential PET-MAD relaxed 66 starts, and then 32 changes to the lowest. Some were set aside, as it bonded to a spectator (6 starts); a spectator broke up (1 start). Another learned potential relaxed the lowest again. DFT relaxed 4 of the proposed structures.", "reaction": "0.5 H2(g) → H*", "its_energy_eV": {"covered": {"rev-vdW-DF2": -0.58, "r²SCAN+rVV10": -0.69, "optB88-vdW": -0.58, "RPBE": -0.45, "range": "0.24 eV, 42% of their mean size (0.11 eV without RPBE)", "signs": "agree"}, "clean": {"rev-vdW-DF2": -0.77, "r²SCAN+rVV10": -0.91, "optB88-vdW": -0.71, "RPBE": -0.65}}, "rise_from_the_clean_face_eV": {"rev-vdW-DF2": 0.19, "r²SCAN+rVV10": 0.23, "optB88-vdW": 0.13, "RPBE": 0.2, "range": "0.10 eV, 53% of their mean size (0.10 eV without RPBE)", "signs": "agree"}, "in_rev-vdW-DF2": {"bonded": "H to 1 Ir", "bonded_on_the_clean_face": "H to 2 Ir", "bonds_to_the_slab_Å": {"H1–Ir(s)": [1.61]}, "bader_charge_e": -0.14, "work_function_eV": {"the_layer_alone": 3.96, "with_it": 4.01}, "wavenumbers_cm-1": "233 476 2052", "to_the_nearest_spectators_Å": ["H1–H(l) 2.29", "H1–C(l) 3.26", "H1–H(l) 3.34"], "structure_Å": "H1 0.00 0.00 1.38; Ir(s) -0.55 -0.25 -0.11; H(l) 1.07 -1.84 2.24; C(l) -2.21 2.36 1.74; H(l) 2.79 1.78 1.84"}, "notes": ["Some of the clean face's values are from a cell of another width."], "run_times": ["a search for a fragment's layers with the learned potential PET-MAD (220 atoms): 7,544 s on 16 vCPUs (AMD EPYC).", "anneals by molecular dynamics, and relaxations with a learned potential, and not DFT (160 atoms): 111 s on one shared H100.", "relaxations with a learned potential, and not DFT, 2 runs (160 to 161 atoms): 2 s each on one shared H100.", "rev-vdW-DF2 relaxation of a slab in our DFT code, 8 runs (160 to 161 atoms): 373 to 1,311 s each on 16 vCPUs (AMD EPYC, Intel Xeon).", "rev-vdW-DF2 single point on a slab in our DFT code, with a search for lower electronic states, 5 runs (160 to 161 atoms): 91 to 889 s each on 16 vCPUs (AMD EPYC, Intel Xeon).", "a search for a fragment's poses with the learned potential PET-MAD (121 atoms): 80 s on 16 vCPUs (Intel Xeon).", "a search for a fragment's poses among spectators with the learned potential PET-MAD (161 atoms): 646 s on 16 vCPUs (Intel Xeon).", "r²SCAN+rVV10 single point on a slab in our DFT code, with a search for lower electronic states, 2 runs (160 to 161 atoms): 277 to 584 s each on 16 vCPUs (AMD EPYC, Intel Xeon).", "optB88-vdW single point on a slab in our DFT code, with a search for lower electronic states, 2 runs (160 to 161 atoms): 89 to 251 s each on 16 vCPUs (AMD EPYC, Intel Xeon).", "RPBE single point on a slab in our DFT code, with a search for lower electronic states, 2 runs (160 to 161 atoms): 69 to 147 s each on 16 vCPUs (AMD EPYC, Intel Xeon).", "rev-vdW-DF2 force constants of an adsorbate by finite differences in our DFT code (161 atoms): 511 s on 16 vCPUs (Intel Xeon)."]}